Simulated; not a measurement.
{"formula": "La2Bi4O9", "space_group": "C2", "property": "Seebeck coefficient against doping and temperature", "of": {"carriers": "holes"}, "method": {"name": "Boltzmann equation at a constant relaxation time, on r²SCAN's bands with spin–orbit coupling", "program": "The DFT code and BoltzTraP2 26.3.1", "known_error": "In our only tests with gaps over 1 eV in r²SCAN, on three oxides and TiCoSb, whose gaps reach 2.2 eV, it fell short of all 14 measured coefficients, typically by a third. Our checks add no k-points between the lines that a note describes, so a value can occasionally be off by several times what they show, above all where many bands cross near an edge, as in a supercell."}, "notes": ["Each mass is that of one parabolic band with as many holes and the same conductivity or Seebeck coefficient.", "While one sign of carrier conducts, the coefficient depends on how the relaxation time changes with energy, and not on its length. The second set of values has scattering in proportion to the density of states, which in doped crystals missed measurements by more, nearly always falling short, and sometimes had the wrong sign.", "The highest power factor is sought among the dopings of 10¹⁷ to 10²¹ per cm³ that give the coefficient the carriers' own sign, and leave the Fermi level within 0.5 eV of the gap.", "Doping only moves the Fermi level in the static crystal's bands, which is crude at 10²¹ per cm³. Phonon drag and polarons are left out, and whether the crystal can be so doped or so heated isn't calculated.", "The remaining notes are on the crystal's structure and ground state.", "The gap in r²SCAN is typically 20 to 30% too narrow, by our tests."], "caution": "Some of these results are doubtful; see the notes after them.", "values": {"net_doping_per_cm3": [1e+18, 1e+19, 1e+20, 1e+21], "seebeck_coefficient_microvolt_per_K": {"300 K": [644, 446, 248, 65], "600 K": [696, 498, 299, 95], "900 K": [719, 521, 322, 116]}, "seebeck_coefficient_with_scattering_by_density_of_states_microvolt_per_K": {"300 K": [637, 438, 242, 84], "600 K": [703, 505, 307, 108], "900 K": [724, 526, 327, 118]}, "seebeck_coefficient_by_axis_microvolt_per_K": {"best conducting": {"300 K": [648, 449, 252, 69], "600 K": [700, 501, 302, 96], "900 K": [719, 520, 321, 112]}, "second": {"300 K": [620, 421, 221, 9], "600 K": [664, 465, 266, 80], "900 K": [717, 519, 322, 154]}, "third": {"300 K": [716, 518, 321, 105], "600 K": [790, 591, 392, 197], "900 K": [865, 667, 469, 275]}}, "conductivity_over_relaxation_time_1e18_per_ohm_m_s": {"300 K": [0.012, 0.12, 1.2, 11], "600 K": [0.011, 0.11, 1.1, 9.7], "900 K": [0.0096, 0.096, 0.95, 8.3]}, "conductivity_over_relaxation_time_by_axis_1e18_per_ohm_m_s": {"best conducting": {"300 K": [0.032, 0.32, 3.1, 30], "600 K": [0.03, 0.3, 2.9, 27], "900 K": [0.026, 0.26, 2.6, 23]}, "second": {"300 K": [0.0048, 0.048, 0.46, 2.4], "600 K": [0.0033, 0.033, 0.32, 2.1], "900 K": [0.0027, 0.026, 0.26, 2.1]}, "third": {"300 K": [6e-05, 0.0006, 0.0064, 0.12], "600 K": [0.0001, 0.001, 0.01, 0.14], "900 K": [0.00015, 0.0015, 0.016, 0.21]}}, "undoped_seebeck_coefficient_microvolt_per_K": {"900 K": -352}, "undoped_seebeck_coefficient_with_scattering_by_density_of_states_microvolt_per_K": {"900 K": -382}, "undoped_seebeck_coefficient_by_axis_microvolt_per_K": {"best conducting": {"900 K": -72}, "second": {"900 K": -931}, "third": {"900 K": -1104}}, "undoped_conductivity_over_relaxation_time_1e18_per_ohm_m_s": {"900 K": 8.2e-05}, "undoped_conductivity_over_relaxation_time_by_axis_1e18_per_ohm_m_s": {"best conducting": {"900 K": 0.00017}, "second": {"900 K": 6.6e-05}, "third": {"900 K": 1.2e-05}}, "undoped_carriers_of_each_sign_per_cm3": {"900 K": 3000000000000000.0}, "fermi_level_below_the_valence_band_top_eV": {"300 K": [-0.14, -0.08, -0.02, 0.1], "600 K": [-0.32, -0.2, -0.08, 0.09], "900 K": [-0.52, -0.34, -0.16, 0.07]}, "conductivity_mass_in_electron_masses": {"300 K": [2.3, 2.3, 2.3, 2.6], "600 K": [2.6, 2.6, 2.6, 2.9], "900 K": [2.9, 2.9, 3.0, 3.4]}, "seebeck_mass_in_electron_masses": {"300 K": [3.2, 3.2, 3.1, 2.2], "600 K": [2.4, 2.4, 2.3, 1.7], "900 K": [1.9, 1.9, 1.9, 1.4]}, "highest_power_factor_over_relaxation_time_1e10_W_per_m_K2_s": {"300 K": 8.7, "600 K": 13, "900 K": 15}, "doping_at_that_power_factor_per_cm3": {"300 K": 3e+20, "600 K": 4e+20, "900 K": 4e+20}, "seebeck_coefficient_at_that_power_factor_microvolt_per_K": {"300 K": 168, "600 K": 185, "900 K": 190}, "gap_of_these_bands_eV": 1.91}, "structure": {"cell": {"a": 18.259, "b": 4.041, "c": 6.92, "beta": 97.52}, "sites": [["La", "4c", 0.2437, 0, 0.751], ["Bi", "4c", 0.0774, 0.5328, 0.8745], ["Bi", "4c", 0.0857, 0.997, 0.347], ["O", "2a", 0, 0.9271, 0], ["O", "4c", 0.1024, 0.9452, 0.6813], ["O", "4c", 0.1066, 0.5106, 0.2102], ["O", "4c", 0.1959, 0.4992, 0.9106], ["O", "4c", 0.2016, 0.0071, 0.3874]], "relaxed_in": "r²SCAN", "starting_structure": "a calculated one from the Alexandria database"}, "ground_state": {"method": "r²SCAN", "program": "dft", "energy_above_hull_meV_per_atom": 58, "magnetic_order": "none"}, "notes_on_the_results": {"notes": ["The bands have a gap of 1.91 eV, against a gap of 1.98 eV without spin–orbit coupling. r²SCAN puts empty f bands too low and filled ones too high, so these results would be unreliable if the narrow f bands of La lay near a band edge, which this calculation doesn't tell.", "Within 0.3 eV of their top, the valence bands have maxima at the zone-boundary point k = (0.5, 0.5, 0) (one valley). Here k is in the reciprocal axes of the conventional cell. Valleys with a barrier of under 15 meV between them count as one. Where two bands cross, the interpolation can make the crossing look like a valley.", "The sums count the calculated bands' states within 1.2 eV of the band edges, with BoltzTraP2's limit on the Fermi function's argument (fd._FD_XMAX) set to 60. For the second set, our script finds the mean squared velocity at each energy in bins of 0.005 meV, on up to eight randomly shifted k-meshes.", "BoltzTraP2 interpolated the bands from 472 k-points that symmetry leaves distinct, and misses further points near the edges by about 1 meV. The crystal's lattice planes lie up to 9.1 Å apart, so each k-point near a band edge was put on a line of 12 across the zone, at right angles to those planes. As a check, the sums were repeated with lines of half as many, and with a Fourier series that is smoother from one line to the next, each time with other random shifts. That changes the given tables of Seebeck coefficients and conductivities by 5% or less, with a coefficient's size taken as at least 86 μV/K and at most 500.", "The undoped values hang on the gap, and the coefficient above all on the assumption that electrons and holes have the same relaxation time. At 900 K they hold only for a perfect crystal, since a real one's defects can outnumber so few carriers. At 300 and 600 K so few carriers cross the gap that they aren't given.", "The values without an axis are for grains of all orientations side by side. In so low a symmetry the axes are the conductivity's principal ones, which are found anew at each doping and temperature. It can conduct under 5% as well along the third as it does at best, so the coefficient there is of little use."]}, "run_times": {"this_property": ["r²SCAN+SOC single point with band energies, 4 runs (15 atoms, 36 k-points): from 47 s (bands at 50 k-points) to 3.3 min (bands at 149 k-points) on 16 vCPUs, summing to 8.0 min.", "BoltzTraP2, band interpolation and Boltzmann transport, 3 runs (15 atoms, 14 bands): from 12 s (472 irreducible k-points) to 14 s (239 irreducible k-points) on 4 vCPUs (Intel Xeon), summing to 38 s.", "BoltzTraP2, band interpolation and search for valleys (15 atoms, 14 bands, 181 irreducible k-points): 2 s on 4 vCPUs (AMD EPYC).", "Together these used 2.2 vCPU-hours."]}}